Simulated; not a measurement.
{"formula": "Ba2Cu3O4Cl2", "space_group": "I4/mmm", "property": "the elastic constants, and the bulk, shear and Young's moduli, in a hybrid", "method": {"name": "small strains in a hybrid, starting from the crystal as relaxed in r²SCAN0", "program": "dft", "run_in": "r²SCAN0", "as_run": ["The DFT code strained the relaxed crystal in r²SCAN0. Its stresses aren't corrected for its coarse k-mesh, since we make no such correction for a magnetic insulator."], "by_quantity": ["bulk modulus: r²SCAN0, Hill's mean"], "in_general": "The crystal is strained slightly along each independent direction, in the hybrid that relaxed it and its own magnetic order. Each cell's atoms are relaxed on a coarse k-mesh, and r²SCAN's change of stress on a fine one corrects for that, except in a magnetic or correlated insulator, or where a strain nearly closes r²SCAN's gap. The moduli are Hill's means at 0 K. The DFT code relaxes the crystal and each strained cell's atoms, and gives the stresses. Our own scripts combine them and fit the constants."}, "notes": ["The DFT code strained the relaxed crystal in r²SCAN0. Its stresses aren't corrected for its coarse k-mesh, since we make no such correction for a magnetic insulator."], "caution": "Some of these results are doubtful; see the notes after them.", "values": {"bulk_modulus_in_GPa": 60, "shear_modulus_in_GPa": 30, "Young's_modulus_in_GPa": 77}, "structure": {"cell": {"a": 5.49, "c": 13.991}, "sites": [["Ba", "4e", 0, 0, 0.3632], ["Cu", "2a", 0, 0, 0], ["Cu", "4c", 0, 0.5, 0], ["O", "8h", 0.2472, 0.2472, 0], ["Cl", "4d", 0, 0.5, 0.25]], "relaxed_in": "r²SCAN0", "starting_structure": "a measured one from the Crystallography Open Database"}, "notes_on_the_results": {"notes": ["Elastic constants in GPa (atoms relaxed under strains of about 1%, x along a and y in the plane of a and b, averaged over magnetic domains): C₁₁ = 205, C₁₂ = 71.2, C₁₃ = 31.0, C₃₃ = 40.9, C₄₄ = 17.3, C₆₆ = 39.4.", "A polycrystal, by Hill's mean: bulk modulus 59.9 GPa, shear modulus 30.1 GPa, Young's modulus 77.2 GPa, Poisson's ratio 0.29. The crystal is so anisotropic that the mean is only a rough guide, since Reuss's and Voigt's bounds put the bulk modulus between 40.1 and 79.7 GPa and the shear modulus between 24.1 and 36.0 GPa."]}, "run_times": {"this_calculation": ["r²SCAN0 relaxation in a fixed cell for the elastic constants, 7 runs (11 atoms, 64 k-points, spin-polarised): from 68 s (3 steps) to 3.3 min (4 steps) on 16 vCPUs, summing to 14 min."]}}